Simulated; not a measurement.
{"formula": "CuNiS2", "space_group": "I-42d", "property": "band gap", "method": {"name": "HSE06, without phonons or spin–orbit coupling", "program": "dft", "known_error": "In our tests on 44 magnetic insulators of 3d metals, HSE06 missed the measured gap, mostly an edge of absorption, by 0.7 eV on average, and was usually too wide."}, "notes": ["HSE06 can open a false gap in a magnetic chalcogenide, pnictide or intermetallic compound of V, Cr, Fe, Co or Ni that is really a metal, or make a real gap far too wide: in one of our tests three times the measured one.", "Coordinates of k are in the reciprocal axes of the conventional cell.", "The remaining notes are on the crystal's structure and ground state.", "Without a U, r²SCAN can turn an insulating sulfide or selenide with moments into a metal, as r²SCAN did GaV₄S₈ in our tests, though most such metals had no gap in HSE06 either.", "r²SCAN can give a metal moments that are too large, or that the real one lacks, and can choose the wrong order."], "caution": "The crystal's structure or ground state is in some doubt; see the notes after the results.", "values": {"band_gap_eV": 0.62, "gap_type": "direct", "valence_top_at": "zone-boundary point k = (0.5, 0, 0.5)", "conduction_bottom_at": "zone-boundary point k = (0.5, 0, 0.5)", "least_direct_gap_eV": 0.62}, "structure": {"cell": {"a": 5.188, "c": 10.032}, "sites": [["Cu", "4a", 0, 0, 0], ["Ni", "4b", 0, 0, 0.5], ["S", "8d", 0.2616, 0.25, 0.125]], "relaxed_in": "r²SCAN", "starting_structure": "a calculated one from the Alexandria database"}, "ground_state": {"method": "r²SCAN", "program": "dft", "energy_above_hull_meV_per_atom": 29, "band_gap_eV": 0.0, "magnetic_order": "antiferromagnetic"}, "notes_on_the_results": {"notes": ["The structure was relaxed as a metal's, since r²SCAN leaves it no gap.", "The remaining notes are on the crystal's structure and ground state.", "Another structure of this formula, one from Alexandria in space group Cmc2_1, lies 9 meV per atom below the crystal."]}, "run_times": {"this_property": ["HSE06 single point with band energies, 3 runs (8 atoms, 147 k-points, spin-polarised): from 77 s (bands at 6 k-points) to 4.5 min (bands at 14 k-points) on 16 vCPUs (Intel Xeon), summing to 7.3 min.", "PBEsol+U single point, 3 runs (8 atoms, 16 k-points, spin-polarised): 15 to 44 s each on 4 vCPUs (Intel Xeon), summing to 86 s.", "PBEsol+U search for the lowest filling of the orbitals (8 atoms, 16 k-points, spin-polarised, light settings): 79 s on 4 vCPUs (Intel Xeon).", "PBEsol+U single point, 3 runs (8 atoms, 16 k-points, spin-polarised): 13 to 27 s each on 4 vCPUs (Intel Xeon), summing to 60 s.", "Together these used 2.2 vCPU-hours."]}}